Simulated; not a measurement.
{"formula": "Hf", "space_group": "Fmm2", "property": "plasma frequency and Fermi velocity", "method": {"name": "r²SCAN", "program": "The DFT code and BoltzTraP2 26.3.1", "known_error": "In our tests on 28 metals, its plasma frequencies missed the measured ones by 13% in the median and were mostly too high, most of all in the magnets Fe and FeSn, at 1.7 and 2.6 times the measured."}, "notes": ["BoltzTraP2 interpolated the bands from 1357 irreducible k-points. The sums over the Fermi surface are at 300 K, without spin–orbit coupling. The plasma frequency is Drude's, unscreened. All electrons are taken to have one mean free path λ, which isn't calculated. Correlations that make electrons heavier are left out.", "These are the figures of the magnetic order that is given, and can change much with that order."], "caution": "The crystal's structure or ground state is in some doubt; see the notes after the results.", "values": {"plasma_frequency_eV": 4.03, "rms_fermi_velocity_1e5_m_per_s": 3.37, "resistivity_times_mean_free_path_1e-16_ohm_m2": 11.2, "lowest_plasma_frequency_eV": 3.51, "highest_plasma_frequency_eV": 4.69, "resistivity_times_mean_free_path_along_best_axis_1e-16_ohm_m2": 8.59, "resistivity_times_mean_free_path_along_worst_axis_1e-16_ohm_m2": 13.5, "spin_polarisation_of_current_percent": -5}, "structure": {"cell": {"a": 3.203, "b": 15.36, "c": 5.473}, "sites": [["Hf", "4a", 0, 0, 0], ["Hf", "8c", 0, 0.1633, 0.3389]], "relaxed_in": "r²SCAN", "starting_structure": "a calculated one from the Alexandria database"}, "ground_state": {"method": "r²SCAN", "program": "dft", "energy_above_hull_meV_per_atom": 86, "magnetic_order": "ferromagnetic", "kind_of_order_is_decided_in_this_method": false}, "notes_on_the_results": {"notes": ["The plasma frequency is 4.69 eV along a, 3.79 along c and 3.51 along b, with a root mean square of 4.03.", "The resistivity times λ is 8.59 × 10⁻¹⁶ Ω m² along a, 12.7 along c and 13.5 along b, with a harmonic mean of 11.2.", "The mean plasma frequency is 2.78 eV for the majority spin and 2.91 eV for the minority spin, which add in squares. In these sums the two spins have 0.68 and 0.55 states per eV and atom, with root-mean-square velocities of 3.12 and 3.65 × 10⁵ m/s. With one relaxation time, the current's spin polarisation is 5%, in favour of the minority spin.", "The remaining notes are on the crystal's structure and ground state.", "Another structure of this formula, a measured one (COD 1539076) in space group P6_3/mmc, lies 86 meV per atom below the crystal.", "The magnetic order is undecided, since the lowest states are too close to rank with confidence. DFT often gives a metal weak moments that the real one lacks, so this one's may not be real."]}, "run_times": {"this_property": ["r²SCAN single point with band energies, 5 runs (3 atoms, 3,240 k-points, spin-polarised): from 24 s (bands at 504 k-points) to 45 s (bands at 1,357 k-points) on 16 vCPUs (AMD EPYC), summing to 2.5 min.", "BoltzTraP2, band interpolation and Boltzmann transport, 3 runs (3 atoms, 11 bands): from 8 s (192 irreducible k-points) to 19 s (1,357 irreducible k-points) on 4 vCPUs (AMD EPYC), summing to 37 s.", "Together these used 42 vCPU-minutes."]}}